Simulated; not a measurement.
{"formula": "La2FeRuAs2O2", "space_group": "P-4m2", "property": "relaxed structure and formation energy", "method": {"name": "r²SCAN", "program": "dft", "known_error": "On magnetic metals in our tests, it missed measured formation enthalpies by 0.08 eV per atom and volumes by 2% on average. Its competing phases and elements may have used any of our builds. Put on one zero, their energies agreed within 0.13 meV per atom in nine of ten, but about one magnetic run in fifty ended in another state."}, "notes": ["The hull is built from a list of measured and predicted phases of these elements, in the same method. Most of those were relaxed by a learned potential and then loosely by DFT, which in a few left the potential's cell as it was.", "In our tests the cohesive energies of 22 transition metals missed by 0.4 eV per atom on average, and a compound carries its elements' errors in proportion.", "A label such as O1 counts that element's sites, in the structure's order.", "Our list of phases has no other structure of this formula, so none was compared.", "The relaxed crystal is itself among the listed phases, one from the Materials Project.", "r²SCAN can give a metal moments that are too large, or that the real one lacks, and can choose the wrong order."], "caution": "Some of these results are doubtful; see the notes after them.", "values": {"formation_energy_eV_per_atom": -2.012, "energy_above_hull_meV_per_atom": 40, "cohesive_energy_eV_per_atom": 5.79, "band_gap_eV": 0.0, "states_at_fermi_level_per_eV_per_atom": 0.07, "unenhanced_sommerfeld_coefficient_mJ_per_K2_per_mol_of_atoms": 0.16, "density_g_per_cm3": 7.06, "volume_Å3_per_atom": 18.13, "magnetic_order": "antiferromagnetic", "kind_of_order_is_decided_in_this_method": true, "net_moment_μB_per_formula_unit": 0.0, "dimensions_of_bonding": 3, "is_polar": false, "nearest_neighbours_Å": {"La–O": 2.38, "Fe–As": 2.43, "Ru–As": 2.43}, "neighbours": {"La": "4 O at 2.38 Å and 4 As at 3.41 Å [LaO₄As₄ square antiprism]", "Fe": "4 As at 2.43 Å and 4 Ru at 2.88 Å [FeAs₄ tetrahedron, angles 107 to 114°]", "Ru": "4 As at 2.43 Å and 4 Fe at 2.88 Å [RuAs₄ tetrahedron, angles 107 to 114°]", "As": "2 Fe at 2.43 Å, 2 Ru at 2.43 Å and 4 La at 3.41 Å", "O1": "4 La at 2.38 Å", "O2": "4 La at 2.38 Å"}, "shortest_distances_of_other_pairs_Å": {"La–Fe": 3.74, "La–Ru": 3.74, "La–La": 3.78}, "lowest_mixture_of_other_formulas": [{"formula": "LaFeAsO", "space_group": "P4/nmm", "share_of_atoms": 0.5, "formation_energy_eV_per_atom": -2.01}, {"formula": "LaRuAsO", "space_group": "P4/nmm", "share_of_atoms": 0.5, "formation_energy_eV_per_atom": -2.095}], "energy_above_that_mixture_meV_per_atom": 40}, "structure": {"cell": {"a": 4.076, "c": 8.727}, "sites": [["La", "2g", 0, 0.5, 0.36], ["Fe", "1a", 0, 0, 0], ["Ru", "1b", 0.5, 0.5, 0], ["As", "2g", 0, 0.5, 0.8492], ["O", "1c", 0.5, 0.5, 0.5], ["O", "1d", 0, 0, 0.5]], "relaxed_in": "r²SCAN", "before_relaxation": {"source": "a calculated one from the Alexandria database", "space_group": "P-4m2", "cell": {"a": 4.1, "c": 8.91}, "sites": [["La", "2g", 0, 0.5, 0.3634], ["Fe", "1a", 0, 0, 0], ["Ru", "1b", 0.5, 0.5, 0], ["As", "2g", 0, 0.5, 0.8369], ["O", "1c", 0.5, 0.5, 0.5], ["O", "1d", 0, 0, 0.5]]}}, "notes_on_the_results": {"notes": ["DFT reaches this structure both by itself and after a learned potential has taken the relaxation's first steps. No distortion of lower symmetry was looked for, except any that an order of spins or orbitals brings, so the crystal may be unstable against one.", "The states at the Fermi level are averaged over about 0.1 eV. Its bands overlap so little that this average may be what gives it most of them, so they and the Sommerfeld coefficient are only rough.", "Through its 4 As and 4 O, La shares faces with 4 La, edges with 4 La, 2 Fe and 2 Ru, and corners with 4 La, 4 Fe and 4 Ru. Through its 4 As, Fe shares edges with 4 La and 4 Ru, and corners with 8 La and 4 Fe (Fe–As–Fe 114°). Through its 4 As, Ru shares edges with 4 La and 4 Fe, and corners with 8 La and 4 Ru (Ru–As–Ru 114°).", "The formation energy is relative to double hcp La, ferromagnetic bcc Fe, hcp Ru, black As (not its usual form) and O₂ molecules.", "It has no gap, as the valence and conduction bands overlap, by at least 0.03 eV.", "Its bands, in r²SCAN, touch or overlap only slightly, and that functional can close a real gap."]}, "run_times": {"relaxation_and_ground_state": ["The learned potential PET-OMat, first guess at the structure, which DFT may not use (8 atoms): 11 s on 4 vCPUs (AMD EPYC).", "r²SCAN single point, 14 runs: from 11 s (8 atoms, 64 k-points, spin-polarised) to 53 s (16 atoms, 147 k-points, spin-polarised) on 4 vCPUs (AMD EPYC), summing to 6.2 min.", "r²SCAN single point, 5 runs (16 atoms, spin-polarised, light settings): from 12 s (147 k-points) to 23 s (192 k-points) on 16 vCPUs (AMD EPYC), summing to 88 s.", "r²SCAN relaxation, 6 runs (spin-polarised): from 18 s (8 atoms, 294 k-points, 7 steps) to 51 s (8 atoms, 576 k-points, 9 steps) on 16 vCPUs (AMD EPYC), summing to 2.8 min.", "r²SCAN relaxation (8 atoms, 100 k-points, spin-polarised, 5 steps): 26 s on 4 vCPUs (AMD EPYC).", "r²SCAN single point, 4 runs (8 atoms, spin-polarised, light settings): from 46 s (294 k-points) to 86 s (392 k-points) on 4 vCPUs (AMD EPYC), summing to 4.3 min.", "r²SCAN single point (16 atoms, 196 k-points, spin-polarised, light settings): 60 s on 16 vCPUs (AMD EPYC).", "r²SCAN single point with band energies, 5 runs (16 atoms, 147 k-points, spin-polarised): from 26 s (bands at 30 k-points) to 1.7 min (bands at 260 k-points) on 16 vCPUs (AMD EPYC), summing to 4.0 min.", "Together these used 3.2 vCPU-hours."]}}